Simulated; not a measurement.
{"property": "capture of carriers at a defect's level", "host": "silicon", "formula": "Si", "space_group": "Fd-3m", "defect": "In on a site of Si next to Zn on a site of Si", "symbol": "In_Si–Zn_Si", "level": "(0/-1)", "series": ["Capture at the levels of In_Si–Zn_Si in silicon", "Capture at the (0/-1) level of In_Si in silicon, alone and with a neighbouring defect", "Capture at the (0/-1) level of Zn_Si in silicon, alone and with a neighbouring defect"], "method": "Every value is calculated by DFT, and not measured, in our plane-wave PAW DFT code. Each is under its method's name: the screened hybrid HSE06; DD-r²SCAN, which is r²SCAN with a share of 1/ε∞ = 0.089 of unscreened exact exchange; the middle-range hybrid HISS; or plain r²SCAN, whose gap is too narrow. The cell has 216 sites, on r²SCAN's lattice, with a shifted 2×2×2 k-mesh and smooth cutoffs centred on 300 eV (HSE06 and HISS) and 360 eV (DD-r²SCAN and r²SCAN). Each charge's start came from a search of many sites, shapes and spins in r²SCAN and HSE06, on an earlier build. HSE06 relaxed those starts. To find two states that a downhill path joins, one charge's structure is then given the other charge and relaxed. Each method relaxed both states at those spins, and followed each along the line through the minima, with closed shells kept unpolarised. Lower electronic states were searched for at both minima's structures, and not at the other points. The points take a looser SCF tolerance than the default, which moved a test's energy by under 0.2 meV. Where the carrier leaves its orbital on the defect, the difference of the two curves is extended as a straight line. Levels have Kumagai and Oba's correction (Phys. Rev. B 89, 195205), and count from that method's own band edges. Cross-sections follow Alkauskas, Yan and Van de Walle (Phys. Rev. B 90, 075202), on each method's anharmonic curves. All take HSE06's electron–phonon coupling with the bands within 26 meV of the edge, uncorrected for the cell's charge, and a point charge's Sommerfeld factor at HSE06's harmonic mean mass. That analysis is by our own code. There is no spin–orbit coupling, dispersion term, vibrational entropy or narrowing of the gap by vibrations.", "lab_check": {"result": "This kind missed most of the marks that were set before it was compared with measurements. Only its levels passed. The figures are HSE06's, mostly for Si, Ge and GaN, and no gate oxide or silicon nitride was checked.", "levels": "Passed in HSE06 and DD-r²SCAN, and missed in the other two. 55 of 57 were found, and missed by 0.13 eV on average (10% of the gap), and by up to 0.67. DD-r²SCAN's missed by 0.13, HISS's by 0.18 and r²SCAN's by 0.28. Differences within a host missed by 0.14 eV, which is 90% of their mean size, though those over 0.2 eV had the right sign in 93% of pairs. The only three in oxides (Ga₂O₃ and ZnO) were all about 0.4 eV too shallow (34 to 71% of their depth). HSE06's gaps of GaN and AlN are 8% too narrow, and the other hybrids' 5 to 16% too wide. Oxides' gaps may be further off.", "relaxation_energies": "Missed. 20 were too large by 0.17 eV on average (53% of the measured mean), as an offset and not a factor, and the other hybrids' were larger still. In GaN about 0.07 eV of that comes from how the measured ones are defined. Changes within a host were good to 28%, and those over 0.1 eV had the right sign in 96% of pairs. Ten phonon energies were 37% too low, largely as they leave out the ions beyond the cell.", "light": "Missed. All 16 energies were too low, by 0.45 eV on average (17%; DD-r²SCAN's missed by 12% and HISS's by 11%) and by up to 1.3 in ZnO, though changes over 0.2 eV within a host all had the right sign. Ten widths in GaN were within 11% on average, but their order was unreliable.", "cross_sections": "Missed badly. 30 of 44 got a value. The 16 that release under three times their relaxation energy were off by a median factor of 10, and by up to 10⁵. The other 14 were off by a median factor of about 6,000, and by up to 10¹⁰ or more, nearly all too low, as were all 7 at attractive centres.", "barriers": "Missed. The cross-sections' own had a value for only 11, which missed by 0.02 eV on average, or as much as their size. Of the 16 classical barriers on the curves, 8 were under 0.1 eV, and the rest were 0.12 to 2.3 eV. So a high barrier or a small cross-section here doesn't show that the real capture is slow."}, "known_error": "A random sample, of 69 levels of 25 defects, was repeated in HSE06 in a cell about twice as large, at one k-point. In gaps over 2 eV the levels moved by 0.3% of the gap on average, the relaxation energies by 1.5% of their mean and the barriers by 5% of theirs. In narrower gaps those were 1.3%, 7% and 27%, the last mostly in a few cases. Cross-sections typically moved under twofold, but at worst by over 10⁵ (in Ge). By the later, fuller set of those repeats, about one in nine distances between the minima, and one in seven Huang–Rhys factors, moved by 10% or more. Searching 26 crossings in all coordinates changed their barriers by about 20% of their mean, and lowered 5 by over 0.1 eV. In a small cell, VASP's HSE06 repeated 172 sums of the two relaxation energies to 0.3% of their mean in the wider gaps, and to 0.5% in the narrower. In one more it ended in another electronic state, and was 55% higher. A barrier that rests on an extended curve is rough. Searching 61 defects again, with three times the random moves, found a lower state at 7 of their 183 stable charges (4%).", "definitions": "Q is the mass-weighted distance along the straight line from the higher charge's minimum (x = 0) to the lower's (x = 1). A charge's relaxation energy is its energy at the other's structure above its own minimum. Its phonon energy is from the cell's curvature along Q about that minimum, and its Huang–Rhys factor counts the phonons in its relaxation. A barrier on the curves is the least classical energy at which the two states meet, with the carrier at its band's edge. Tunnelling or a crossing off the line can make a real activation energy far lower, and a repulsive centre's field adds to it. Marcus's is (released − λ)²/4λ, for the mean relaxation energy λ, where the two are within twofold. A capture is inverted if it releases more than the final charge's relaxation energy. Light's energies are vertical ones, between the level and that band's edge. They're given where they lie in the gap and both charges keep the carrier on the defect, and don't show that it glows. A width is at half height, for a Gaussian. It takes one vibration along the line for all those in the cell, and so is narrower than they would give wherever soft and stiff ones both take part. A cross-section is for direct capture by many phonons alone, into one final structure, and is the coefficient over √(3kT/m), with the density-of-states mass. It leaves out capture through excited or hydrogen-like states, other vibrations, Auger capture and light, so a real one can be far larger. The carrier is taken to be in its band, though many oxides trap holes by themselves. A host's atom between the sites, with an empty site beside it, has sometimes just swung aside by about 1 Å, with its bonds whole. A small v is a vacancy.", "notes_with_values_in_HSE06_unless_they_name_another_method": ["Some of these results are doubtful; see the notes after them."], "band_gap_eV": {"HSE06": 1.14, "DD-r²SCAN": 1.15, "HISS": 1.42, "r²SCAN": 0.77}, "level_above_valence_band_eV": {"HSE06": 0.24, "DD-r²SCAN": 0.25, "HISS": 0.33, "r²SCAN": 0.17}, "distance_between_the_minima_u½Å": {"HSE06": 0.84, "DD-r²SCAN": 0.69, "HISS": 1.18, "r²SCAN": 0.44}, "longest_move_of_an_atom_Å": {"HSE06": 0.05, "DD-r²SCAN": 0.04, "HISS": 0.07, "r²SCAN": 0.02}, "states": [{"charge": 0, "net_spin_μB": 1, "structure_in_HSE06": "One Zn lies 0.44 Å from a 4-fold site of Si, with 3 Si at 2.33 to 2.38 Å and 1 In at 2.91 Å. One In lies on a 4-fold site of Si, with 3 Si at 2.51 to 2.53 Å and 1 Zn at 2.91 Å. Those two atoms are 2.91 Å apart.", "relaxation_energy_eV": {"HSE06": 0.03, "DD-r²SCAN": 0.02, "HISS": 0.08, "r²SCAN": 0.02}, "phonon_energy_meV": {"HSE06": 21, "DD-r²SCAN": 21, "HISS": 24, "r²SCAN": 26}, "Huang_Rhys_factor": {"HSE06": 1.6, "DD-r²SCAN": 1.2, "HISS": 3.2, "r²SCAN": 0.59}}, {"charge": -1, "net_spin_μB": 0, "structure_in_HSE06": "One Zn lies 0.43 Å from a 4-fold site of Si, with 3 Si at 2.33 Å and 1 In at 2.92 Å. One In lies on a 4-fold site of Si, with 3 Si at 2.52 Å and 1 Zn at 2.92 Å. Those two atoms are 2.92 Å apart.", "relaxation_energy_eV": {"HSE06": 0.05, "DD-r²SCAN": 0.04, "HISS": 0.13, "r²SCAN": 0.02}, "phonon_energy_meV": {"HSE06": 26, "DD-r²SCAN": 26, "HISS": 30, "r²SCAN": 28}, "Huang_Rhys_factor": {"HSE06": 2.1, "DD-r²SCAN": 1.5, "HISS": 4.5, "r²SCAN": 0.65}}], "electron_capture": {"reaction": "In_Si–Zn_Si(0) + e⁻ → In_Si–Zn_Si(-1)", "centre": "neutral", "energy_released_eV": {"HSE06": 0.9, "DD-r²SCAN": 0.9, "HISS": 1.09, "r²SCAN": 0.6}, "barrier_rests_on_an_extended_curve_in": "HSE06, DD-r²SCAN and r²SCAN", "barrier_on_the_curves_eV": {"HSE06": 1.7, "DD-r²SCAN": "2.3 to over 2.5, by where the extension begins", "HISS": 1.39, "r²SCAN": "over 2.5"}, "Marcus's_barrier_eV": {"HSE06": "over 2.5", "DD-r²SCAN": "over 2.5", "HISS": 2.31, "r²SCAN": "over 2.5"}, "emitted_light_eV": {"HSE06": 0.84, "DD-r²SCAN": 0.86, "HISS": 0.96, "r²SCAN": 0.58}, "its_width_at_0_K_eV": {"HSE06": 0.1, "DD-r²SCAN": 0.08, "HISS": 0.15, "r²SCAN": 0.05}, "absorbed_light_that_frees_the_carrier_eV": {"HSE06": 0.93, "DD-r²SCAN": 0.92, "HISS": 1.17, "r²SCAN": 0.62}, "doubts_on_the_cross_section": "In HSE06 the capture releases over three times its relaxation energy, where one vibration gives far too little, and other routes usually take over.", "direct_multiphonon_cross_section_at_300_K_cm²": {"HSE06": "under 1e-24", "HISS": "under 1e-24", "r²SCAN": "under 1e-24"}, "in_HSE06": {"coupling_eV_per_u½Å": 0.0047, "coupling_taken_at": "In_Si–Zn_Si(-1)", "Sommerfeld_factor_at_300_K": 1.0}}, "hole_capture": {"reaction": "In_Si–Zn_Si(-1) + h⁺ → In_Si–Zn_Si(0)", "centre": "attractive", "energy_released_eV": {"HSE06": 0.24, "DD-r²SCAN": 0.25, "HISS": 0.33, "r²SCAN": 0.17}, "barrier_rests_on_an_extended_curve_in": "HISS", "barrier_on_the_curves_eV": {"HSE06": "not found, as the level stops moving", "DD-r²SCAN": "not found, as the level stops moving", "HISS": "0.3 to 1.1, by where the extension begins", "r²SCAN": "not found, as the level stops moving"}, "Marcus's_barrier_eV": {"HSE06": 0.23, "DD-r²SCAN": 0.39, "HISS": 0.12, "r²SCAN": 0.35}, "emitted_light_eV": {"HSE06": 0.21, "DD-r²SCAN": 0.23, "HISS": 0.25, "r²SCAN": 0.16}, "its_width_at_0_K_eV": {"HSE06": 0.05, "DD-r²SCAN": 0.05, "HISS": 0.05, "r²SCAN": 0.04}, "absorbed_light_that_frees_the_carrier_eV": {"HSE06": 0.3, "DD-r²SCAN": 0.29, "HISS": 0.46, "r²SCAN": 0.19}, "no_cross_section": "The curves give none."}, "agreement_between_methods": {"the_level_lies": {"in the gap's lower half": "HSE06, DD-r²SCAN, HISS and r²SCAN"}, "the_electron's_capture_is": {"inverted": "HSE06, DD-r²SCAN, HISS and r²SCAN"}, "the_hole's_capture_is": {"inverted": "HSE06, DD-r²SCAN, HISS and r²SCAN"}, "range_of_λ_among_the_hybrids_as_percent_of_its_mean": 124}, "atoms_in_HSE06": {"orbital_that_takes_the_carrier": "By Löwdin's projections at x = 0.5 and one k-point, which can make like atoms differ, it has 17% on Si2 (mostly p), 6% on Si1 (mostly p) and 5% on Si5 (mostly p), and 25% on the half of the atoms that is furthest from the defect.", "bonds_and_near_distances_that_change_most_Å_from_0_to_-1": ["Si3–Zn1 2.378 → 2.332", "Si2–Zn1 2.378 → 2.332", "Si10–Si8 2.356 → 2.339", "Si9–Si7 2.356 → 2.339", "Si2–Si7 2.346 → 2.332", "Si3–Si8 2.346 → 2.332"], "columns": "atom | place at x = 0, in Å from the defect's middle | move to x = 1, in Å | moments at x = 0 and 1, in μB", "nearest_atoms": ["Zn1 | 0.85 0.85 0.82 | -0.02 -0.02 0.03 | 0.10 0.00", "In1 | -0.85 -0.85 -0.82 | 0.00 0.00 -0.02 | 0.03 0.00", "Si1 | 1.97 1.97 -0.89 | -0.02 -0.02 0.02 | 0.01 0.00", "Si2 | -0.90 1.94 2.01 | 0.01 0.00 -0.05 | 0.11 0.00", "Si3 | 1.94 -0.90 2.01 | 0.00 0.01 -0.05 | 0.11 0.00", "Si4 | -2.22 -2.22 0.79 | 0.01 0.01 0.00 | 0.01 0.00", "Si5 | 0.76 -2.21 -2.21 | 0.00 0.00 0.01 | 0.03 0.00", "Si6 | -2.21 0.76 -2.21 | 0.00 0.00 0.01 | 0.03 0.00", "Si7 | -2.16 3.32 0.59 | -0.02 0.02 0.02 | 0.03 0.00", "Si8 | 3.32 -2.16 0.59 | 0.02 -0.02 0.02 | 0.03 0.00", "Si9 | -3.52 4.68 1.96 | -0.01 0.01 0.00 | 0.02 0.00", "Si10 | 4.68 -3.52 1.96 | 0.01 -0.01 0.00 | 0.02 0.00"]}, "curves_in_HSE06": {"columns": "x | Q in u½Å | the cell's energy in eV above its own minimum, of In_Si–Zn_Si(0) | of In_Si–Zn_Si(-1). Brackets mark a point that the curve leaves out, as one charge's electrons are changing their state there or before it, and a dash one that wasn't obtained.", "points": ["-7.73 | -6.47 | 2.580 | (3.613)", "-5.65 | -4.73 | 1.391 | (2.194)", "-3.75 | -3.13 | 0.607 | 1.158", "-2.04 | -1.71 | 0.173 | 0.487", "0.00 | 0.00 | 0.000 | 0.054", "0.25 | 0.21 | 0.002 | 0.031", "0.50 | 0.42 | 0.009 | 0.014", "0.75 | 0.63 | 0.019 | 0.003", "1.00 | 0.84 | 0.033 | 0.000", "2.61 | 2.18 | 0.218 | 0.142", "4.30 | 3.59 | 0.689 | 0.602", "6.02 | 5.03 | 1.482 | 1.397", "7.86 | 6.57 | 2.664 | 2.589"]}, "host_crystal": {"primitive_cell_Å": ["0.0000 2.7221 -2.7221", "-2.7221 -2.7221 0.0000", "0.0000 2.7221 2.7221"], "supercell_matrix": [[-3, -6, -3], [-3, 0, 3], [-3, 0, -3]], "nearest_image_Å": 16.3, "means_over_directions_in_HSE06": {"optical_permittivity": 11.22, "static_permittivity": 11.2}, "masses_of_one_band_and_valley_in_HSE06": {"electron": {"density_of_states": 0.32, "harmonic_mean": 0.26}, "hole": {"density_of_states": 0.57, "harmonic_mean": 0.22}}}, "notes_on_the_results": {"notes_with_values_in_HSE06_unless_they_name_another_method": ["In HSE06, DD-r²SCAN and r²SCAN the level stops moving along the line before it reaches the valence band. An excited state, which an extended curve may follow, or other motions could still take it there, so this doesn't show that holes are captured slowly.", "In DD-r²SCAN and r²SCAN the carrier's orbital reaches across much of the cell, so its values may depend on the cell's size."]}, "run_times": ["HSE06 relaxation and search for lower electronic states in our DFT code, 3 runs (216 atoms): 30 to 41 s each on one H100.", "HSE06 in our DFT code: both charges' relaxations, the points of both curves, and the searches for lower electronic states (216 atoms): 312 s on one H100.", "HSE06 relaxation of the perfect supercell, and band edges in the primitive cell, in our DFT code (216 atoms): 23 s on one H200.", "HSE06 electron–phonon couplings with the band edges in our DFT code (216 atoms): 243 s on one H100.", "DD-r²SCAN in our DFT code: both charges' relaxations, the points of both curves, and the searches for lower electronic states (216 atoms): 501 s on one H100.", "DD-r²SCAN relaxation of the perfect supercell, and band edges in the primitive cell, in our DFT code (216 atoms): 19 s on one H200.", "HISS in our DFT code: both charges' relaxations, the points of both curves, and the searches for lower electronic states (216 atoms): 326 s on one H100.", "HISS relaxation of the perfect supercell, and band edges in the primitive cell, in our DFT code (216 atoms): 29 s on one H100.", "r²SCAN in our DFT code: both charges' relaxations, the points of both curves, and the searches for lower electronic states (216 atoms): 2,834 s on 32 vCPUs (AMD EPYC 9755).", "r²SCAN relaxation of the perfect supercell, and band edges in the primitive cell, in our DFT code (216 atoms): 34 s on 32 vCPUs (AMD EPYC)."]}